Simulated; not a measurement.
{"formula": "Ta2V3Si4", "space_group": "P2_1/c", "property": "orbital make-up of the electronic states", "method": {"name": "r²SCAN, with Löwdin's projections of the states", "program": "our DFT code", "known_error": "In our tests on 61 crystals, our DFT code and VASP agreed within 0.05 eV on a centre and 1 point on a share nine times in ten, but another choice of orbitals often changes a share by 10 to 60% of itself, and typically moves a centre by 0.1 eV, or by 0.3 for an early metal's d and 0.7 for a metal's p."}, "notes": ["Our DFT code projects the states on free atoms' orbitals, made orthogonal by Löwdin's method, and our own script averages over energy, so counts and shares are approximate.", "A shell's centre is the mean energy of the middle 80% of its filled states, over all its element's atoms, and its marks are the means around their 10% and 90% points. Its count includes its share of the bonds, so a formally empty shell has one too.", "Energies are from the Fermi level, and states are counted down to −17 eV. A shell may have gaps between its marks, so its centre is a mean and needn't be a level. Weight in a distant band can pull a mark far out, and the centre too.", "Densities of states are of both spins, and are converged to about 5%, except beside narrow peaks and in dips. Those at the Fermi level are averaged over about 0.1 eV, so beside a steep edge they take in its tail.", "The rest of the states lies in shells that aren't named, such as most elements' outer s, or in no orbital, as between the atoms. Most metals' empty p shells aren't projected on, so their neighbours' counts and shares take in part of that weight.", "These states are calculated without spin–orbit coupling, which would split Ta 5d."], "caution": "The crystal's structure or ground state is in some doubt; see the notes after the results.", "structure": {"cell": {"a": 6.436, "b": 6.458, "c": 6.35, "beta": 109.55}, "sites": [["Ta", "4e", 0.3119, 0.1692, 0.4418], ["V", "2a", 0, 0, 0], ["V", "4e", 0.2499, 0.6711, 0.2535], ["Si", "4e", 0.0045, 0.1301, 0.6324], ["Si", "4e", 0.422, 0.5409, 0.6449]], "relaxed_in": "r²SCAN", "starting_structure": "a calculated one from the Alexandria database"}, "values": {"filled_shells": {"Ta 5d": {"electrons_per_atom": 4.2, "centre_eV": -3.34, "lower_mark_eV": -7.3, "upper_mark_eV": -1.0}, "V 3d": {"electrons_per_atom": 4.1, "centre_eV": -2.39, "lower_mark_eV": -5.5, "upper_mark_eV": -0.4}, "Si 3p": {"electrons_per_atom": 2.9, "centre_eV": -4.49, "lower_mark_eV": -7.9, "upper_mark_eV": -2.5}}, "states_at_the_fermi_level_per_eV_per_atom": 0.62, "mean_states_per_eV_per_atom_in_ranges_from_the_fermi_level": {"−1.5 to 0 eV": 0.39, "−0.3 to 0 eV": 0.59, "0 to 0.3 eV": 0.67, "0 to 1.5 eV": 0.93}, "shares_at_the_fermi_level_percent": {"V 3d": 66, "Ta 5d": 22, "Si 3p": 6, "the rest": 6}, "states_at_the_fermi_level_per_eV_per_atom_of_its_element": {"Ta 5d": 0.62, "V 3d": 1.22, "Si 3p": 0.082}}, "ground_state": {"method": "r²SCAN", "program": "our DFT code", "energy_above_hull_meV_per_atom": 12, "magnetic_order": "antiferromagnetic", "kind_of_order_is_decided_in_this_method": false}, "notes_on_the_results": {"notes": ["Within 1.5 eV of the Fermi level the density of states, per eV and atom and averaged over about 0.1 eV, is highest (1.07) at +1.30 eV. Within 1.5 eV of the Fermi level it is lowest (0.17) at −0.80 eV.", "The remaining notes are on the crystal's structure and ground state.", "The magnetic order is undecided, since the lowest states are too close to rank with confidence. Only some starts reach its moments, and DFT often gives such a metal moments that the real one lacks, so this one's may not be real."]}, "run_times": {"this_property": ["Our DFT code, r²SCAN single point with density of states (36 atoms, 108 k-points, 660-point k-mesh for the density of states, spin-polarised): 3.6 min on 16 vCPUs (AMD EPYC)."]}}